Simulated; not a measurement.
{"formula": "BaCa6V4O17", "space_group": "R-3m", "property": "Seebeck coefficient against doping and temperature", "of": {"carriers": "holes"}, "method": {"name": "Boltzmann equation at a constant relaxation time, on r²SCAN's bands with spin–orbit coupling", "program": "The DFT code and BoltzTraP2 26.3.1", "known_error": "In our only tests with gaps over 1 eV in r²SCAN, on three oxides and TiCoSb, whose gaps reach 2.2 eV, it fell short of all 14 measured coefficients, typically by a third. Our checks add no k-points between the lines that a note describes, so a value can occasionally be off by several times what they show, above all where many bands cross near an edge, as in a supercell."}, "notes": ["Each mass is that of one parabolic band with as many holes and the same conductivity or Seebeck coefficient.", "The values without an axis are for grains of all orientations side by side.", "While one sign of carrier conducts, the coefficient depends on how the relaxation time changes with energy, and not on its length. The second set of values has scattering in proportion to the density of states, which in doped crystals missed measurements by more, nearly always falling short, and sometimes had the wrong sign.", "The highest power factor is sought among the dopings of 10¹⁷ to 10²¹ per cm³ that give the coefficient the carriers' own sign, and leave the Fermi level within 0.5 eV of the gap.", "Doping only moves the Fermi level in the static crystal's bands, which is crude at 10²¹ per cm³. Phonon drag and polarons are left out, and whether the crystal can be so doped or so heated isn't calculated.", "The remaining notes are on the crystal's structure and ground state.", "In our tests on thirteen oxides of pentavalent V, the gap in r²SCAN was from 13% narrower than the measured one to 30% wider, and more often wider."], "caution": "Some of these results are doubtful; see the notes after them.", "values": {"net_doping_per_cm3": [1e+18, 1e+19, 1e+20, 1e+21], "seebeck_coefficient_microvolt_per_K": {"300 K": [767, 568, 369, 164], "600 K": [784, 585, 386, 181], "900 K": [794, 595, 396, 192]}, "seebeck_coefficient_with_scattering_by_density_of_states_microvolt_per_K": {"300 K": [765, 566, 367, 162], "600 K": [783, 585, 386, 180], "900 K": [794, 595, 396, 192]}, "seebeck_coefficient_by_axis_microvolt_per_K": {"a": {"300 K": [771, 573, 374, 169], "600 K": [785, 587, 388, 182], "900 K": [792, 593, 394, 189]}, "c": {"300 K": [752, 554, 355, 148], "600 K": [779, 580, 381, 176], "900 K": [801, 603, 404, 202]}}, "conductivity_over_relaxation_time_1e18_per_ohm_m_s": {"300 K": [0.00046, 0.0046, 0.045, 0.39], "600 K": [0.00022, 0.0022, 0.021, 0.19], "900 K": [0.00014, 0.0014, 0.014, 0.13]}, "conductivity_over_relaxation_time_by_axis_1e18_per_ohm_m_s": {"a": {"300 K": [0.00053, 0.0053, 0.052, 0.46], "600 K": [0.00026, 0.0026, 0.025, 0.23], "900 K": [0.00017, 0.0017, 0.016, 0.15]}, "c": {"300 K": [0.00032, 0.0032, 0.031, 0.26], "600 K": [0.00014, 0.0014, 0.014, 0.12], "900 K": [9e-05, 0.0009, 0.0089, 0.08]}}, "fermi_level_below_the_valence_band_top_eV": {"300 K": [-0.21, -0.15, -0.09, -0.02], "600 K": [-0.44, -0.32, -0.2, -0.08], "900 K": [-0.68, -0.5, -0.32, -0.14]}, "conductivity_mass_in_electron_masses": {"300 K": [61, 61, 62, 72], "600 K": [130, 130, 130, 150], "900 K": [200, 200, 200, 220]}, "seebeck_mass_in_electron_masses": {"300 K": [8.3, 8.3, 8.2, 7.0], "600 K": [4.7, 4.7, 4.7, 4.0], "900 K": [3.4, 3.4, 3.4, 3.0]}, "highest_power_factor_over_relaxation_time_1e10_W_per_m_K2_s": {"300 K": 1.1, "600 K": 0.64, "900 K": 0.46}, "doping_at_that_power_factor_per_cm3": {"300 K": 6e+20, "600 K": 8e+20, "900 K": 9e+20}, "seebeck_coefficient_at_that_power_factor_microvolt_per_K": {"300 K": 207, "600 K": 206, "900 K": 206}, "gap_of_these_bands_eV": 2.88}, "structure": {"cell": {"a": 7.245, "c": 26.159}, "sites": [["Ba", "3a", 0, 0, 0], ["Ca", "18h", 0.1528, 0.8472, 0.4373], ["V", "6c", 0, 0, 0.1353], ["V", "6c", 0, 0, 0.3173], ["O", "3b", 0, 0, 0.5], ["O", "6c", 0, 0, 0.2009], ["O", "6c", 0, 0, 0.3842], ["O", "18h", 0.1256, 0.8744, 0.7074], ["O", "18h", 0.1287, 0.8713, 0.1159]], "relaxed_in": "r²SCAN", "starting_structure": "a guess, made by putting other elements into another crystal's structure, and relaxing or resizing it with learned potentials"}, "ground_state": {"method": "r²SCAN", "program": "dft", "energy_above_hull_meV_per_atom": 0, "magnetic_order": "none"}, "notes_on_the_results": {"notes": ["The holes are so heavy that they may hop rather than move in bands, which the calculation assumes.", "The bands have a gap of 2.88 eV, against a gap of 2.89 eV without spin–orbit coupling.", "Within 0.3 eV of their top, the valence bands have maxima at the zone-boundary point k = (0, 0.5, 1) (one valley), at the zone-boundary point k = (0, 0.5, 1) (one valley, 0.04 eV lower) and at the zone-boundary point k = (0, 0, 1.5) (one valley, 0.27 eV lower). Here k is in the reciprocal axes of the conventional cell. Valleys with a barrier of under 15 meV between them count as one. Where two bands cross, the interpolation can make the crossing look like a valley.", "The sums count the calculated bands' states within 1.2 eV of the band edges, with BoltzTraP2's limit on the Fermi function's argument (fd._FD_XMAX) set to 60. For the second set, our script finds the mean squared velocity at each energy in bins of 0.005 meV, on up to eight randomly shifted k-meshes.", "BoltzTraP2 interpolated the bands from 60 k-points that symmetry leaves distinct, and misses further points near the edges by about 1 meV. The crystal's lattice planes lie up to 8.7 Å apart, so each k-point near a band edge was put on a line of 12 across the zone, at right angles to those planes. As a check, the sums were repeated with lines of half as many, and with a Fourier series that is smoother from one line to the next, each time with other random shifts. That changes the given tables of Seebeck coefficients and conductivities by 1% or less, with a coefficient's size taken as at least 86 μV/K and at most 500."]}, "run_times": {"this_property": ["r²SCAN+SOC single point with band energies, 2 runs (28 atoms, 25 k-points): 14 s (bands at 16 k-points) and 22 s (bands at 24 k-points) on 16 vCPUs (AMD EPYC).", "r²SCAN+SOC single point with band energies (28 atoms, 25 k-points, bands at 50 k-points): 2.0 min on 16 vCPUs (Intel Xeon).", "BoltzTraP2, band interpolation and Boltzmann transport, 3 runs (28 atoms, 12 bands): from 13 s (60 irreducible k-points) to 15 s (32 irreducible k-points) on 4 vCPUs (AMD EPYC), summing to 42 s.", "BoltzTraP2, band interpolation and search for valleys (28 atoms, 12 bands, 16 irreducible k-points): 2 s on 4 vCPUs (AMD EPYC).", "Together these used 45 vCPU-minutes."]}}